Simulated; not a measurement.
{"formula": "Li4Pa3Se8", "space_group": "R-3m", "property": "band gap", "method": {"name": "HSE06, without phonons or spin–orbit coupling", "program": "dft", "known_error": "We have no test on such magnets, and in our tests on four magnetic dioxides of actinides HSE06 missed the measured gap by 0.3 eV on average."}, "notes": ["Whether the gap is direct is judged in the zone of the magnetic cell, which is twice as large as the crystal's primitive cell and folds its bands.", "Spin–orbit coupling, which is left out, splits a partly filled f shell, and may change this gap markedly.", "The remaining notes are on the crystal's structure and ground state.", "Few compounds of Pa have been made, so a missing competing phase is likelier than usual.", "A partly filled 5f shell has several states in r²SCAN, and a calculation can end in one that is up to 0.1 eV per atom above the lowest, with another gap and another ranking of the magnetic orders.", "r²SCAN puts the filled 5f levels of protactinium too high and the empty ones too low, so the real gap may be much wider than r²SCAN's.", "r²SCAN+rVV10 can choose the wrong magnetic order, or give one to a crystal that really has none."], "caution": "The crystal's structure or ground state is in some doubt; see the notes after the results.", "values": {"band_gap_eV": 2.07, "gap_type": "direct", "least_direct_gap_eV": 2.07, "band_gap_with_spin_orbit_eV": null}, "structure": {"cell": {"a": 8.251, "c": 20.322}, "sites": [["Li", "3a", 0, 0, 0], ["Li", "3b", 0, 0, 0.5], ["Li", "6c", 0, 0, 0.3675], ["Pa", "9d", 0.5, 0, 0.5], ["Se", "6c", 0, 0, 0.2456], ["Se", "18h", 0.1642, 0.8358, 0.0879]], "relaxed_in": "r²SCAN+rVV10", "starting_structure": "a calculated one from the Alexandria database"}, "ground_state": {"method": "r²SCAN+rVV10", "program": "dft", "energy_above_hull_meV_per_atom": 71, "band_gap_eV": 0.65, "band_gap_with_spin_orbit_eV": 0.47, "magnetic_order": "antiferromagnetic", "kind_of_order_is_decided_in_this_method": false}, "notes_on_the_results": {"notes": ["HSE06 with spin–orbit coupling isn't set up here for magnets. The change that the coupling makes in r²SCAN+rVV10 would leave a gap of 1.89 eV, but what it does to this partly filled shell there needn't hold in HSE06.", "The remaining notes are on the crystal's structure and ground state.", "The ground state's moments on protactinium are the spins alone, without the orbital moments that spin–orbit coupling brings. The real moments on protactinium, and their order, may be quite different, or they may vanish.", "The magnetic order is undecided, since the lowest states are too close to rank with confidence.", "The gap depends on the order: in r²SCAN+rVV10 and on the same k-points, another state, with a net moment of 1.0 μB per formula unit, has a gap that is 0.09 eV narrower.", "The ground state's band edges weren't searched for again with spin–orbit coupling, so its gap with that may be too wide."]}, "run_times": {"this_property": ["HSE06 single point with band energies, with its SCF unconverged (30 atoms, 8 k-points, bands at 7 k-points, spin-polarised): 4.3 min on 32 vCPUs (Intel Xeon).", "HSE06 single point with band energies, 2 runs (30 atoms, 8 k-points, bands at 7 k-points, spin-polarised): 15 to 39 min each on 32 vCPUs (Intel Xeon).", "PBEsol+U single point, 2 runs (30 atoms, 4 k-points, spin-polarised): 1.7 to 15 min each on 4 vCPUs (Intel Xeon).", "PBEsol+U search for the lowest filling of the orbitals (30 atoms, 4 k-points, spin-polarised, light settings): 8.4 min on 16 vCPUs (Intel Xeon).", "Together these used 34 vCPU-hours."]}}